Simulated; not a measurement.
{"formula": "Ba3Sc2O6", "space_group": "I4/mmm", "property": "band gap", "method": {"name": "HSE06, without phonons or spin–orbit coupling, but for the values that name the coupling", "program": "dft", "known_error": "In our tests on 150 semiconductors to which it gave 1 to 4 eV, HSE06 missed the measured gap by 0.3 eV on average, and was up to about 1 eV too narrow in ionic ones."}, "notes": ["Coordinates of k are in the reciprocal axes of the conventional cell."], "structure": {"cell": {"a": 4.15, "c": 21.412}, "sites": [["Ba", "2a", 0, 0, 0], ["Ba", "4e", 0, 0, 0.1817], ["Sc", "4e", 0, 0, 0.3971], ["O", "4e", 0, 0, 0.3058], ["O", "8g", 0, 0.5, 0.0856]], "relaxed_in": "r²SCAN", "starting_structure": "a calculated one, made by putting other elements into a structure from the Materials Project or the Crystallography Open Database and relaxing it with the learned potential PET-OMat"}, "values": {"band_gap_eV": 3.42, "gap_type": "direct", "valence_top_at": "zone-boundary point k = (0.5, 0.5, 0)", "conduction_bottom_at": "zone-boundary point k = (0.5, 0.5, 0)", "least_direct_gap_eV": 3.42, "band_gap_with_spin_orbit_eV": 3.42}, "ground_state": {"method": "r²SCAN", "program": "dft", "energy_above_hull_meV_per_atom": 0, "band_gap_eV": 2.41, "magnetic_order": "none"}, "notes_on_the_results": {"notes": ["Spin–orbit coupling doesn't change the gap in r²SCAN on this structure, and so is taken not to change HSE06's."]}, "run_times": {"this_property": ["HSE06 single point (11 atoms, 64 k-points): 9.1 min on 16 vCPUs (Intel Xeon).", "r²SCAN+SOC single point with band energies (11 atoms, 64 k-points, with a search for the band edges): 29 s on 16 vCPUs (AMD EPYC).", "Together these used 2.5 vCPU-hours.", "Of these, the runs added for a study of the band edges with spin–orbit coupling used 7.7 vCPU-minutes."]}}